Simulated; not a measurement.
{"formula": "WMoS4", "space_group": "Cmm2", "property": "point defect", "of": {"defect": "N on S's site", "site": ["S", "4e", 0, 0.3769, 0.833]}, "method": {"name": "HSE06 supercell at one k-point, with the atoms held where r²SCAN+rVV10 left them after a search in PBEsol, and corrected for its size", "program": "VASP 6.6.1, with our DFT code for the band gap and the permittivities, and pydefect 0.10.1 for the correction", "known_error": "Only two deep acceptors' levels were checked, which were 0.06 and 0.13 eV deeper than measured."}, "notes": ["Charges from +1 to −1 were calculated, in a supercell of 48 atoms whose images lie 9.6 Å apart. There, at one mean-value k-point, away from Γ, VASP relaxed seven defect structures with PBEsol, and then, with r²SCAN+rVV10, the best at each charge that the defect held. A relaxation stops, often at its first step in the second functional, once it is predicted to gain under 4 meV more in the first or 8 meV in the second, and that gain is counted. One that runs out of steps may have up to 50 meV left. The size correction (after Kumagai and Oba) uses a static permittivity of 5.3 to 14.0 by axis. Of two sites it is on the one that is lowest at a charge of −1, by 0.01 eV in PBEsol. Its other charges were started only there, and on another site its levels may differ.", "Only the nearest neighbours are listed, so longer bonds may be left out."], "caution": "Some of these results are doubtful; see the notes after them.", "structure": {"cell": {"a": 3.179, "b": 12.644, "c": 5.488}, "sites": [["W", "2a", 0, 0, 0], ["Mo", "2b", 0, 0.5, 0.4978], ["S", "4e", 0, 0.1233, 0.3318], ["S", "4e", 0, 0.3769, 0.833]], "relaxed_in": "r²SCAN+rVV10", "starting_structure": "a calculated one from the Open Quantum Materials Database"}, "values": {"host_band_gap_eV": 1.53, "stable_charges": [0, -1], "transition_levels": [{"charges": "0/-1", "above_valence_band_eV": null, "below_conduction_band_eV": null}]}, "ground_state": {"method": "r²SCAN+rVV10", "program": "our DFT code", "energy_above_hull_meV_per_atom": 3, "magnetic_order": "none"}, "notes_on_the_results": {"notes": ["VASP then ran HSE06 on two of the defect's structures and on the perfect cell, with the atoms held. Those are the states that were stable in r²SCAN or might become so, and the hybrid hasn't tested any other charge. The valence-band top is the perfect cell's highest level, moved by r²SCAN's step from its k-point to the true top, and the gap of 1.5 eV is HSE06's by our DFT code. These values leave out spin–orbit coupling, which narrows the ground state's gap by 0.05 eV.", "A carrier is widely spread in the hybrid. In so small a cell its exchange with itself and the size correction then make its level too deep, so that isn't settled. In our tests such acceptors came out 0.15 to 0.35 eV deeper than measured.", "As the Fermi level rises through the gap, the defect's charge goes from 0 to −1. (0/−1) isn't settled, and came out 0.47 eV above the valence-band top and 1.06 eV below the conduction-band bottom. No positive state was found to be stable in the gap.", "Counting from the valence-band top, the study from r²SCAN+rVV10's energies, in the same gap, has (0/−1) shallow, about 0.1 eV from the valence-band top by a hydrogen-like model.", "At a charge of −1, it has 2 W at 2.02 Å and 1 Mo at 2.04 Å, where S had 2 W at 2.41 Å and 1 Mo at 2.41 Å, and lies 0.6 Å off the site. At a charge of 0, with one unpaired electron and 44% of the atoms' spin on one N and two Mo, it has 2 W at 2.02 Å and 1 Mo at 2.03 Å, where S had 2 W at 2.41 Å and 1 Mo at 2.41 Å, and lies 0.6 Å off the site.", "At a charge of 0 a carrier has a wide orbital, which in so small a cell gains up to 0.15 eV too much by exchange with itself, so it may be bound that much less.", "The remaining notes are on the crystal's structure and ground state.", "At its size, the gap in r²SCAN+rVV10 is typically 20 to 40% too narrow, by our tests, and can be under half the real one."]}, "run_times": {"this_property": ["Our DFT code, r²SCAN single point, 2 runs (6 atoms): 5 s (120 k-points) and 9 s (360 k-points) on 4 vCPUs (AMD EPYC).", "Our DFT code, r²SCAN single point with band energies, 4 runs (6 atoms): from 6 s (120 k-points, bands at 35 k-points) to 8 s (162 k-points, bands at 4 k-points) on 4 vCPUs (AMD EPYC), summing to 30 s.", "Our DFT code, HSE06 single point with band energies (6 atoms, 162 k-points, bands at 3 k-points): 60 s on 16 vCPUs (AMD EPYC).", "Our DFT code, r²SCAN DFPT Γ-point phonons, permittivity and Born charges with their ground state (6 atoms, 160 k-points, further k-points of its own for the field's response): 25 s on 16 vCPUs (AMD EPYC).", "pydefect, finite-size charge corrections, 7 runs: 2 to 4 s each on 4 vCPUs (AMD EPYC), summing to 20 s.", "Its runs, timed or not, include those on the perfect crystal, and the semilocal search for the defect's structures."]}}